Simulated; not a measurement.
{"material": "amorphous Sc₀.₆Zr₀.₄O₁.₇ on monolayer WSe₂", "family": "amorphous insulators on monolayer channels", "design": {"channel": "WSe2", "host": "Sc", "guest": "Zr", "share": 0.4, "nitrogen": 0}, "what": "one cell of amorphous Sc₀.₆Zr₀.₄O₁.₇", "formula": "Sc24Zr16O68", "method": "Quenched from the melt with the learned potential PET-MAD, which also gave the vibrations, and relaxed with its cell in r²SCAN (our DFT code). The gap with vibrations is from one snapshot, so its difference from the gap at rest is noisy. A gap is at Γ. It passes over one filled level for every 20 anions, and up to as many empty ones that are spread over fewer than ten atoms. The optical permittivity is from r²SCAN in VASP.", "check_against_measurements": {"summary": "This method failed its check, against 20 barriers for holes by photoemission on MoS₂ and WS₂ of one or more layers. A change of insulator was 1.31 eV off (root mean square), where 0.5 was allowed and predicting no change gives 1.28. The values were 1.0 eV off, and the worst, one each of TiO₂ and ZnO, 2.5 eV. Three changes of channel on silica were 0.95 eV off, against 0.57. Six conduction edges by internal photoemission were from 0.4 eV too low to 1.4 eV too high. These figures are from before hydrogen was tethered to the anions in the melt. The channel's gap, which the barrier for electrons subtracts, is unchecked, as are the density, the permittivity and the bonds.", "properties": {}}, "caveats": ["By our own rule, a cell is partly crystallised if its cations' strongest Bragg peak is over half a perfect crystal's. Glassy ones have 0.15 to 0.4 of it, and some lie between.", "The hybrid's gaps of these glasses can miss those of real films by about 2 eV either way. Silica's is 9.9 eV against a measured 8.9 (Afanas'ev and Stesmans, 2000)."], "quench_ps": 14.4, "partly_crystallised": false, "density_g_cm3": 4.382, "optical_permittivity_zz": 4.361, "gap_ev": {"r2scan": 4.428, "hse06": 5.6, "dielectric_dependent_pbe0": 6.162, "dielectric_dependent_pbe0_with_vibrations": 5.721}, "cations": {"Sc": {"anions_around": 5.958, "median_bond_angstrom": 2.103}, "Zr": {"anions_around": 6.438, "median_bond_angstrom": 2.137}}, "largest_force_left_ev_angstrom": 0.044, "structure_from_learned_potential": {"lattice_angstrom": [[11.119, 0.0, 0.0], [0.0, 11.119, 0.0], [0.0, 0.0, 11.119]], "sites_fractional": [["Zr", 0.7224, 0.3064, 0.2332], ["Sc", 0.0493, 0.5717, 0.4401], ["Zr", 0.9197, 0.8272, 0.4338], ["O", 0.8501, 0.6293, 0.0567], ["Sc", 0.4275, 0.7275, 0.718], ["O", 0.3911, 0.4391, 0.6161], ["Sc", 0.7857, 0.1214, 0.9831], ["Zr", 0.5729, 0.9226, 0.9692], ["O", 0.9833, 0.9205, 0.585], ["O", 0.2338, 0.9421, 0.977], ["O", 0.1996, 0.1388, 0.4571], ["Zr", 0.7829, 0.4584, 0.4776], ["O", 0.8695, 0.3901, 0.154], ["O", 0.4093, 0.3026, 0.0605], ["O", 0.3557, 0.1781, 0.869], ["O", 0.6358, 0.0784, 0.8907], ["Zr", 0.2328, 0.5239, 0.6725], ["O", 0.4108, 0.5889, 0.0483], ["Sc", 0.3219, 0.009, 0.8211], ["Zr", 0.104, 0.7358, 0.2032], ["Sc", 0.3383, 0.9435, 0.1349], ["Sc", 0.6259, 0.1984, 0.4997], ["O", 0.9188, 0.7919, 0.2317], ["O", 0.8118, 0.3645, 0.7136], ["Zr", 0.4852, 0.6894, 0.2361], ["O", 0.778, 0.823, 0.563], ["O", 0.9945, 0.4464, 0.8459], ["Sc", 0.2832, 0.7611, 0.4373], ["Sc", 0.147, 0.0796, 0.2874], ["O", 0.3281, 0.3226, 0.309], ["O", 0.8911, 0.2695, 0.9619], ["O", 0.9942, 0.8626, 0.9389], ["O", 0.0931, 0.7521, 0.4094], ["O", 0.1184, 0.1962, 0.866], ["O", 0.3447, 0.066, 0.2815], ["Zr", 0.4364, 0.3968, 0.4414], ["O", 0.6862, 0.4537, 0.9176], ["Sc", 0.9669, 0.2664, 0.7872], ["O", 0.1528, 0.1594, 0.1035], ["Sc", 0.8643, 0.4542, 0.98], ["Zr", 0.6422, 0.4315, 0.7284], ["O", 0.7468, 0.9312, 0.0548], ["O", 0.6533, 0.7386, 0.3186], ["O", 0.7193, 0.478, 0.3142], ["O", 0.076, 0.5623, 0.2594], ["Zr", 0.0716, 0.0443, 0.95], ["Sc", 0.7034, 0.7279, 0.7039], ["O", 0.7592, 0.8794, 0.7981], ["O", 0.1498, 0.6905, 0.0311], ["O", 0.181, 0.3355, 0.6515], ["O", 0.2838, 0.4193, 0.8407], ["Sc", 0.1319, 0.0297, 0.6039], ["O", 0.4397, 0.5371, 0.3327], ["O", 0.6249, 0.6027, 0.1432], ["O", 0.5306, 0.2987, 0.7758], ["O", 0.5589, 0.2713, 0.3285], ["O", 0.4461, 0.8199, 0.3732], ["O", 0.3107, 0.092, 0.6599], ["O", 0.9459, 0.0638, 0.0767], ["O", 0.6424, 0.7477, 0.9359], ["O", 0.0725, 0.5993, 0.632], ["Sc", 0.9233, 0.5305, 0.7067], ["O", 0.6532, 0.2342, 0.0798], ["O", 0.9934, 0.9945, 0.3488], ["Sc", 0.4329, 0.2143, 0.2088], ["Sc", 0.1061, 0.2999, 0.4887], ["Sc", 0.8916, 0.13, 0.4286], ["O", 0.4374, 0.2245, 0.5346], ["O", 0.4453, 0.8783, 0.8315], ["O", 0.3214, 0.6675, 0.584], ["O", 0.8541, 0.662, 0.8101], ["O", 0.7567, 0.0954, 0.5773], ["O", 0.1936, 0.427, 0.0863], ["Sc", 0.979, 0.2425, 0.1494], ["Zr", 0.8452, 0.9871, 0.6843], ["Sc", 0.7855, 0.6331, 0.2369], ["Zr", 0.3688, 0.0569, 0.4706], ["O", 0.5502, 0.0318, 0.4571], ["O", 0.6137, 0.3873, 0.5421], ["O", 0.4729, 0.8274, 0.1078], ["O", 0.176, 0.907, 0.2134], ["O", 0.4624, 0.0552, 0.0533], ["O", 0.778, 0.2749, 0.4198], ["O", 0.7763, 0.9468, 0.3718], ["O", 0.2035, 0.4673, 0.4472], ["O", 0.8728, 0.6356, 0.4146], ["Sc", 0.8539, 0.9664, 0.2072], ["Sc", 0.2423, 0.2844, 0.985], ["Sc", 0.1543, 0.7954, 0.8837], ["Zr", 0.5739, 0.5867, 0.9745], ["O", 0.9983, 0.1671, 0.5885], ["O", 0.2815, 0.6824, 0.2583], ["O", 0.5546, 0.792, 0.6102], ["O", 0.0325, 0.2324, 0.3241], ["O", 0.9587, 0.4255, 0.5131], ["O", 0.2629, 0.6616, 0.8115], ["Sc", 0.5222, 0.2136, 0.9471], ["Sc", 0.2572, 0.551, 0.9702], ["O", 0.5499, 0.5985, 0.7743], ["O", 0.7474, 0.5674, 0.6238], ["Sc", 0.247, 0.4879, 0.2573], ["Zr", 0.8355, 0.7757, 0.9506], ["Zr", 0.3512, 0.2733, 0.7062], ["Zr", 0.6203, 0.8609, 0.4503], ["O", 0.8248, 0.1542, 0.2332], ["O", 0.2599, 0.9195, 0.5156], ["O", 0.1516, 0.9512, 0.7731], ["O", 0.9094, 0.0824, 0.8284]]}, "structure_after_r2scan": {"lattice_angstrom": [[11.23, 0.041, 0.027], [0.041, 11.171, -0.113], [0.027, -0.113, 10.956]], "sites_fractional": [["Zr", 0.7176, 0.3093, 0.2306], ["Sc", 0.0455, 0.5778, 0.442], ["Zr", 0.9165, 0.8316, 0.4347], ["O", 0.8532, 0.6289, 0.06], ["Sc", 0.4292, 0.7213, 0.7162], ["O", 0.3977, 0.4435, 0.616], ["Sc", 0.7834, 0.1237, 0.997], ["Zr", 0.5793, 0.9189, 0.962], ["O", 0.9722, 0.9419, 0.5824], ["O", 0.2338, 0.9407, 0.9744], ["O", 0.1967, 0.1384, 0.4539], ["Zr", 0.7872, 0.4499, 0.4816], ["O", 0.8691, 0.3932, 0.1618], ["O", 0.4042, 0.2985, 0.0612], ["O", 0.354, 0.1782, 0.8669], ["O", 0.6421, 0.0789, 0.8914], ["Zr", 0.2342, 0.5248, 0.6642], ["O", 0.4138, 0.5891, 0.0495], ["Sc", 0.3249, 0.0074, 0.8205], ["Zr", 0.102, 0.7368, 0.2025], ["Sc", 0.3417, 0.9395, 0.1312], ["Sc", 0.6254, 0.1932, 0.4976], ["O", 0.9192, 0.7941, 0.2318], ["O", 0.8136, 0.3616, 0.7049], ["Zr", 0.4846, 0.6874, 0.2343], ["O", 0.7775, 0.825, 0.5696], ["O", 0.9903, 0.442, 0.8475], ["Sc", 0.2803, 0.764, 0.4351], ["Sc", 0.1435, 0.0768, 0.2828], ["O", 0.3257, 0.3262, 0.3168], ["O", 0.892, 0.2666, 0.9663], ["O", 0.994, 0.8606, 0.9321], ["O", 0.0892, 0.757, 0.4125], ["O", 0.1164, 0.1942, 0.8602], ["O", 0.3434, 0.0661, 0.2778], ["Zr", 0.4464, 0.3985, 0.4418], ["O", 0.6956, 0.456, 0.9147], ["Sc", 0.9633, 0.262, 0.7855], ["O", 0.1513, 0.1638, 0.1024], ["Sc", 0.8664, 0.4524, 0.9859], ["Zr", 0.6451, 0.4278, 0.7297], ["O", 0.7487, 0.932, 0.0564], ["O", 0.6528, 0.7383, 0.316], ["O", 0.7149, 0.4771, 0.3229], ["O", 0.0786, 0.5659, 0.2601], ["Zr", 0.0717, 0.0431, 0.9455], ["Sc", 0.7023, 0.7228, 0.7056], ["O", 0.7427, 0.8773, 0.8079], ["O", 0.1496, 0.6922, 0.0274], ["O", 0.1908, 0.3374, 0.644], ["O", 0.2827, 0.4186, 0.8394], ["Sc", 0.1313, 0.0353, 0.6068], ["O", 0.4389, 0.5371, 0.3322], ["O", 0.6262, 0.5918, 0.1464], ["O", 0.5307, 0.3002, 0.7787], ["O", 0.5576, 0.2691, 0.326], ["O", 0.4449, 0.8196, 0.3739], ["O", 0.3104, 0.0935, 0.6582], ["O", 0.9538, 0.0575, 0.0799], ["O", 0.6472, 0.7411, 0.9446], ["O", 0.0721, 0.6011, 0.6381], ["Sc", 0.9248, 0.5298, 0.7091], ["O", 0.6475, 0.2471, 0.0731], ["O", 0.9888, 0.9988, 0.348], ["Sc", 0.4252, 0.2159, 0.211], ["Sc", 0.1122, 0.3052, 0.4826], ["Sc", 0.8999, 0.1317, 0.4484], ["O", 0.4377, 0.225, 0.5325], ["O", 0.4499, 0.8767, 0.8257], ["O", 0.3206, 0.6699, 0.5801], ["O", 0.8572, 0.6683, 0.8074], ["O", 0.7561, 0.1016, 0.5869], ["O", 0.1987, 0.4322, 0.0872], ["Sc", 0.9757, 0.2415, 0.1497], ["Zr", 0.8298, 0.9835, 0.693], ["Sc", 0.7841, 0.6287, 0.2415], ["Zr", 0.3659, 0.0568, 0.4702], ["O", 0.5473, 0.0286, 0.4622], ["O", 0.6172, 0.3802, 0.5424], ["O", 0.477, 0.825, 0.1065], ["O", 0.1789, 0.9047, 0.2138], ["O", 0.4617, 0.0488, 0.0427], ["O", 0.779, 0.2656, 0.4148], ["O", 0.7733, 0.9467, 0.3747], ["O", 0.2003, 0.4782, 0.4521], ["O", 0.8719, 0.6379, 0.4165], ["Sc", 0.8528, 0.9686, 0.2095], ["Sc", 0.2393, 0.2859, 0.9831], ["Sc", 0.154, 0.7938, 0.8777], ["Zr", 0.5764, 0.5833, 0.9754], ["O", 0.0049, 0.1825, 0.5931], ["O", 0.281, 0.6829, 0.2568], ["O", 0.5569, 0.7812, 0.6068], ["O", 0.0259, 0.2296, 0.3262], ["O", 0.9628, 0.4267, 0.5108], ["O", 0.2684, 0.6607, 0.8096], ["Sc", 0.52, 0.2088, 0.9448], ["Sc", 0.2611, 0.5531, 0.9694], ["O", 0.5536, 0.5962, 0.7749], ["O", 0.7489, 0.5632, 0.6256], ["Sc", 0.2499, 0.4923, 0.2608], ["Zr", 0.8372, 0.7749, 0.9558], ["Zr", 0.3531, 0.276, 0.7058], ["Zr", 0.6182, 0.8587, 0.4509], ["O", 0.8128, 0.1553, 0.2054], ["O", 0.2556, 0.9232, 0.5132], ["O", 0.1558, 0.9482, 0.7688], ["O", 0.9101, 0.0786, 0.8284]]}, "run_times": ["r²SCAN and HSE06 on the channel in our DFT code, 2 runs (3 to 12 atoms): 24 to 45 s each on 16 vCPUs (AMD EPYC, Intel Xeon).", "melt, quench and vibrations of the glass with PET-MAD, 6 runs (108 atoms): 1,836 to 2,384 s each on 4 vCPUs (AMD EPYC).", "r²SCAN relaxation of the glass in our DFT code, 6 runs (108 atoms): 117 to 609 s each on 16 vCPUs (AMD EPYC, Intel Xeon).", "levels of the glass in our DFT code, once with HSE06 and twice with dielectric-dependent PBE0, 6 runs (108 atoms): 247 to 283 s each on 16 vCPUs (AMD EPYC).", "melt and quench of the film with PET-MAD, 16 runs (139 atoms): 2,027 to 5,339 s each on 4 vCPUs (AMD EPYC).", "relaxation of the sheet on the film with PET-MAD and D3, 16 runs (175 atoms): 503 to 1,194 s each on 4 vCPUs (AMD EPYC).", "r²SCAN+rVV10 relaxation of the stack in our DFT code, 16 runs (175 atoms): 86 to 347 s each on 16 vCPUs (AMD EPYC)."]}